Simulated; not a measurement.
{"formula": "CuTiSnS4", "space_group": "Imma", "property": "altermagnetism and spin splitting", "method": {"name": "r²SCAN", "program": "dft", "known_error": "Its classing of a given order agreed with a second analysis for all 137 antiferromagnets in our tests, so it is as sure as the calculated order and structure."}, "notes": ["The values leave out spin–orbit coupling.", "The remaining notes are on the crystal's structure and ground state.", "Without a U, r²SCAN can turn an insulating sulfide or selenide with moments into a metal, as r²SCAN did GaV₄S₈ in our tests, though most such metals had no gap in HSE06 either."], "caution": "The crystal's structure or ground state is in some doubt; see the notes after the results.", "values": {"is_altermagnet": false, "largest_spin_moment_within_a_sphere_μB": 0.39, "best_other_order_less_best_altermagnet_meV_per_magnetic_atom": -5.2}, "structure": {"cell": {"a": 7.121, "b": 7.367, "c": 10.431}, "sites": [["Cu", "4e", 0, 0.25, 0.6298], ["Ti", "4c", 0.25, 0.25, 0.25], ["Sn", "4a", 0, 0, 0], ["S", "8h", 0, 0.0141, 0.2491], ["S", "8i", 0.2427, 0.25, 0.4842]], "relaxed_in": "r²SCAN", "starting_structure": "a calculated one from the Materials Project"}, "ground_state": {"method": "r²SCAN", "program": "dft", "energy_above_hull_meV_per_atom": 21, "magnetic_order": "antiferromagnetic"}, "notes_on_the_results": {"notes": ["In the calculated order, spins are opposed in all of the Ti–Ti pairs at 3.56 Å. The real crystal's pattern can be another.", "It isn't an altermagnet, since a translation takes one spin's atoms to the other's, which makes the two spins' bands the same at every k-point. Of the orders that were searched, the best altermagnet lies 5.2 meV per Ti higher. That compares the best order of each sort on the structure and k-points of the search's rougher runs, and so leaves out what each gains by relaxing.", "The remaining notes are on the crystal's structure and ground state.", "DFT often gives a metal weak moments that the real one lacks, so this one's may not be real."]}}